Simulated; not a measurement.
{"formula": "V2(HPO4)3(PO4)", "space_group": "P1", "property": "magnetic ground state among collinear orders", "method": {"name": "r²SCAN+U (U = 1 eV on V)", "program": "dft", "known_error": "On oxides and halides with a U in our tests, it told rightly whether a magnet has a net moment or is an antiferromagnet in 158 of 184, missed measured ordered moments by 0.3 μB on average, and gave an order to 10 of 11 that really have none. Its competing phases and elements may have used any of our builds. Put on one zero, their energies agreed within 0.13 meV per atom in nine of ten, but about one magnetic run in fifty ended in another state."}, "notes": ["The moments are spins alone, and a site's is that within a sphere whose radius is about 0.4 of its atom's shortest bond.", "A label such as V2 counts that element's sites, in the structure's order.", "A U can give moments to a compound with one d electron that really has none, as it does the metal SrVO₃, and VO₂, whose ions really pair."], "caution": "Some of these results are doubtful; see the notes after them.", "values": {"magnetic_order": "ferromagnetic", "kind_of_order_is_decided_in_this_method": false, "net_moment_μB_per_formula_unit": 1.0, "magnetisation_T": 0.044, "site_moments_μB": {"V2": 0.8, "O2": -0.03}, "list_of_orders": [{"order": "parallel spins", "energy_meV_per_magnetic_atom": 0}, {"order": "spins opposed in none of the V2–V2 pairs at 4.86 Å, none at 7.07 Å and all at 7.94 Å", "energy_meV_per_magnetic_atom": 0.1}, {"order": "spins opposed in none of the V2–V2 pairs at 4.86 Å, all at 7.07 Å and all at 7.94 Å", "energy_meV_per_magnetic_atom": 0.1}, {"order": "spins opposed in none of the V2–V2 pairs at 4.86 Å, all at 7.07 Å and none at 7.94 Å", "energy_meV_per_magnetic_atom": 0.1}, {"order": "spins opposed in all of the V2–V2 pairs at 4.86 Å, none at 7.07 Å and all at 7.94 Å", "energy_meV_per_magnetic_atom": 0.3}]}, "structure": {"cell": {"a": 4.857, "b": 7.073, "c": 7.942, "alpha": 89.91, "beta": 90.37, "gamma": 104.14}, "sites": [["V", "1a", 0, 0, 0], ["V", "1a", 0.4976, 0.5041, 0.4959], ["H", "1a", 0.3366, 0.0726, 0.5961], ["H", "1a", 0.6533, 0.9361, 0.3956], ["H", "1a", 0.9566, 0.489, 0.9826], ["P", "1a", 0.1137, 0.7654, 0.655], ["P", "1a", 0.3813, 0.7297, 0.147], ["P", "1a", 0.6137, 0.2667, 0.8436], ["P", "1a", 0.8818, 0.2425, 0.3375], ["O", "1a", 0.0537, 0.8306, 0.8322], ["O", "1a", 0.1567, 0.3489, 0.4272], ["O", "1a", 0.1894, 0.8796, 0.1518], ["O", "1a", 0.2307, 0.5455, 0.0649], ["O", "1a", 0.2303, 0.9477, 0.5464], ["O", "1a", 0.3118, 0.6304, 0.665], ["O", "1a", 0.3453, 0.1694, 0.9437], ["O", "1a", 0.473, 0.7096, 0.3311], ["O", "1a", 0.5205, 0.2968, 0.6627], ["O", "1a", 0.6565, 0.8371, 0.0527], ["O", "1a", 0.6849, 0.3784, 0.3267], ["O", "1a", 0.7615, 0.0602, 0.4456], ["O", "1a", 0.7602, 0.4615, 0.9227], ["O", "1a", 0.8128, 0.1272, 0.8393], ["O", "1a", 0.8385, 0.6574, 0.5666], ["O", "1a", 0.9438, 0.1766, 0.1609]], "relaxed_in": "r²SCAN+U (U = 1 eV on V)", "starting_structure": "a calculated one from the Alexandria database"}, "ground_state": {"method": "r²SCAN+U", "program": "dft", "energy_above_hull_meV_per_atom": 46}, "notes_on_the_results": {"notes": ["By their coarse meshes of k-points, the list's energies can be several meV off.", "The lowest orders that were compared lie within 1 meV per magnetic atom of each other, so in this method the crystal would order only below about 10 K, if at all, unless other pairs of spins couple more strongly.", "The magnetic order is undecided, since the lowest states are too close to rank with confidence. One of them has opposed spins and no net moment, and the values are for another.", "This is the lowest state found from nine collinear starts. The list's distances and energies, per magnetic atom, are from rougher runs with fewer k-points, on the structure relaxed from parallel spins. With the full k-points, and relaxed only where that promised a gain, the best other state lies 0.1 meV per magnetic atom higher. The gap depends on the order: in r²SCAN+U and on the same k-points, another state, with opposed spins and no net moment, has a gap that is 0.07 eV wider. The list leaves out further states, from +0.3 up. The atoms that count as magnetic here are half of the V.", "The electrons with a U may settle in several states, and this is the lowest that a search found in this cell."]}}